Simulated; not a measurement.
{"series": "A molecule breaks one of a surface atom's bonds (the etchant: HF; the surface: α-cristobalite SiO₂(101) with 4.9 single silanols per nm²; the site: 1; the bond: to *O (a back bond); the atom's end groups: (SH); the atom's bonds to the solid: 3)", "what_changes": "the proton's relay", "about": "These values are gathered from the members' own records, and the series may have further members that aren't given here. A pair of members is compared in the methods that have both. The methods disagree on it if two put it in opposite orders, each by more than any stated margin, and it's otherwise too close to tell if one is within that margin. Signs are counted likewise. A percentage is null where the mean size is within the margin. Agreement between methods doesn't show that they're right.", "quantities": [{"quantity": "the barrier from the lowest earlier minimum on the surface to the saddle, in eV", "methods_and_checks": ["Plane-wave PAW DFT on slabs in VASP 6.6.1, with no zero-point terms. A learned potential proposed the structures, r²SCAN+rVV10 converged them, and any other method is a single point on those. Where 17 saddles from the same search were set against experiments, mostly for small molecules on silicon and metals, r²SCAN+rVV10's energy from the gas was off by 0.38 eV on average (70% of their mean size), and too low in 16. Against seven measured activation energies of eliminations from silanes, halodisilanes and germanes in the gas, r²SCAN+rVV10 with zero-point terms was off by 0.18 eV on average (8%), and missed our mark on the changes between like reactions (0.28 eV off, or about 100% of their mean size). On those molecules ωB97M-V (7%) and CCSD(T) (5%) met our marks. The highest step of one atom's removal didn't predict the measured activation energies of eight whole etches of Si and SiO₂, and missed our mark. Three of those, all by halogens or their atoms, had a stage for which no path to a stable product was found, and the other five were off by 0.8 eV on average (about 80%). These checks, and any counts of repeated searches, are from calculations in our DFT code, another code. The quickest 26 of 28 steps that were searched afresh in both codes had the same sort of outcome, though in one a search found only a part of the path. Their r²SCAN+rVV10 barriers and other energies differed by a mean 0.018 eV (under 2%), and by at most 0.05 eV but for two reaction energies (0.13 and 0.28 eV), whose searches probably found different products. The other 2 weren't compared. RPBE has no dispersion term, so can put a state that dispersion binds, as it does a large adsorbed molecule, far too high. The methods' agreement is therefore also counted without it. A value “on a cluster” is a hybrid's on the slab, corrected to the named method on a cluster that is cut from it, and so isn't independent of that hybrid's."], "members": [{"member": "H₂O", "r²SCAN+rVV10": 1.47, "CCSD(T) on a cluster": 1.51, "HSE06-D3(BJ)": 1.51, "rev-vdW-DF2": 1.54, "RPBE": 1.66, "ωB97M-V on a cluster": 1.41}, {"member": "none", "note": "Its own record lists a doubt. It counts from an adsorbed form off the path, in which the gas lies 5.1 Å from the nearest of the surface's reacting atoms, and 0.49 eV of it in r²SCAN+rVV10 is only the rise from there to the path's start.", "r²SCAN+rVV10": 1.53, "HSE06-D3(BJ)": 1.61, "rev-vdW-DF2": 1.5, "RPBE": 1.67}], "agreement": {"margin": 0.03, "all methods but CCSD(T) on a cluster and RPBE and ωB97M-V on a cluster": {"on_each_member's_sign": {"agree": 2, "disagree": 0}, "on_each_pair's_order": {"agree": 0, "disagree": 1}}, "all methods": {"on_each_member's_sign": {"agree": 2, "disagree": 0}, "on_each_pair's_order": {"agree": 0, "disagree": 1}}, "HSE06-D3(BJ) against r²SCAN+rVV10": {"on_each_member's_sign": {"agree": 2, "disagree": 0}, "on_each_pair's_order": {"agree": 1, "disagree": 0}, "mean_difference": 0.06, "mean_absolute_difference_as_percent_of_the_mean_size": 4.0, "mean_absolute_difference_in_changes_between_members_as_percent_of_their_mean_size": 66.7}, "rev-vdW-DF2 against r²SCAN+rVV10": {"on_each_member's_sign": {"agree": 2, "disagree": 0}, "on_each_pair's_order": {"agree": 0, "disagree": 1}, "mean_difference": 0.02, "mean_absolute_difference_as_percent_of_the_mean_size": 3.3, "mean_absolute_difference_in_changes_between_members_as_percent_of_their_mean_size": 166.7}, "RPBE against r²SCAN+rVV10": {"on_each_member's_sign": {"agree": 2, "disagree": 0}, "on_each_pair's_order": {"agree": 0, "disagree": 0, "too_close_to_tell": 1}, "mean_difference": 0.165, "mean_absolute_difference_as_percent_of_the_mean_size": 11.0, "mean_absolute_difference_in_changes_between_members_as_percent_of_their_mean_size": 83.3}}}, {"quantity": "the largest rise on the whole way from the reactants to the products, any desorption included, in eV", "methods_and_checks": ["Plane-wave PAW DFT on slabs in VASP 6.6.1, with no zero-point terms. A learned potential proposed the structures, r²SCAN+rVV10 converged them, and any other method is a single point on those. Where 17 saddles from the same search were set against experiments, mostly for small molecules on silicon and metals, r²SCAN+rVV10's energy from the gas was off by 0.38 eV on average (70% of their mean size), and too low in 16. Against seven measured activation energies of eliminations from silanes, halodisilanes and germanes in the gas, r²SCAN+rVV10 with zero-point terms was off by 0.18 eV on average (8%), and missed our mark on the changes between like reactions (0.28 eV off, or about 100% of their mean size). On those molecules ωB97M-V (7%) and CCSD(T) (5%) met our marks. The highest step of one atom's removal didn't predict the measured activation energies of eight whole etches of Si and SiO₂, and missed our mark. Three of those, all by halogens or their atoms, had a stage for which no path to a stable product was found, and the other five were off by 0.8 eV on average (about 80%). These checks, and any counts of repeated searches, are from calculations in our DFT code, another code. The quickest 26 of 28 steps that were searched afresh in both codes had the same sort of outcome, though in one a search found only a part of the path. Their r²SCAN+rVV10 barriers and other energies differed by a mean 0.018 eV (under 2%), and by at most 0.05 eV but for two reaction energies (0.13 and 0.28 eV), whose searches probably found different products. The other 2 weren't compared. RPBE has no dispersion term, so can put a state that dispersion binds, as it does a large adsorbed molecule, far too high. The methods' agreement is therefore also counted without it. A value “on a cluster” is a hybrid's on the slab, corrected to the named method on a cluster that is cut from it, and so isn't independent of that hybrid's."], "members": [{"member": "H₂O", "note": "It includes the relay's own desorption. In r²SCAN+rVV10 its surface after the step lies 0.90 eV above the lowest product found, so a better way to the gas may need up to that much less.", "r²SCAN+rVV10": 1.82, "CCSD(T) on a cluster": 1.73, "HSE06-D3(BJ)": 1.83, "rev-vdW-DF2": 1.89, "RPBE": 1.81, "ωB97M-V on a cluster": 1.75}, {"member": "none", "note": "Its own record lists a doubt. It counts from an adsorbed form off the path, in which the gas lies 5.1 Å from the nearest of the surface's reacting atoms, and 0.49 eV of it in r²SCAN+rVV10 is only the rise from there to the path's start.", "r²SCAN+rVV10": 1.53, "HSE06-D3(BJ)": 1.61, "rev-vdW-DF2": 1.5, "RPBE": 1.67}], "agreement": {"margin": 0.03, "all methods but CCSD(T) on a cluster and RPBE and ωB97M-V on a cluster": {"on_each_member's_sign": {"agree": 2, "disagree": 0}, "on_each_pair's_order": {"agree": 1, "disagree": 0}}, "all methods": {"on_each_member's_sign": {"agree": 2, "disagree": 0}, "on_each_pair's_order": {"agree": 1, "disagree": 0}}, "HSE06-D3(BJ) against r²SCAN+rVV10": {"on_each_member's_sign": {"agree": 2, "disagree": 0}, "on_each_pair's_order": {"agree": 1, "disagree": 0}, "mean_difference": 0.045, "mean_absolute_difference_as_percent_of_the_mean_size": 2.7, "mean_absolute_difference_in_changes_between_members_as_percent_of_their_mean_size": 24.1}, "rev-vdW-DF2 against r²SCAN+rVV10": {"on_each_member's_sign": {"agree": 2, "disagree": 0}, "on_each_pair's_order": {"agree": 1, "disagree": 0}, "mean_difference": 0.02, "mean_absolute_difference_as_percent_of_the_mean_size": 3.0, "mean_absolute_difference_in_changes_between_members_as_percent_of_their_mean_size": 34.5}, "RPBE against r²SCAN+rVV10": {"on_each_member's_sign": {"agree": 2, "disagree": 0}, "on_each_pair's_order": {"agree": 1, "disagree": 0}, "mean_difference": 0.065, "mean_absolute_difference_as_percent_of_the_mean_size": 4.5, "mean_absolute_difference_in_changes_between_members_as_percent_of_their_mean_size": 51.7}}}, {"quantity": "the saddle's energy from the gas, in eV", "methods_and_checks": ["Plane-wave PAW DFT on slabs in VASP 6.6.1, with no zero-point terms. A learned potential proposed the structures, r²SCAN+rVV10 converged them, and any other method is a single point on those. Where 17 saddles from the same search were set against experiments, mostly for small molecules on silicon and metals, r²SCAN+rVV10's energy from the gas was off by 0.38 eV on average (70% of their mean size), and too low in 16. Against seven measured activation energies of eliminations from silanes, halodisilanes and germanes in the gas, r²SCAN+rVV10 with zero-point terms was off by 0.18 eV on average (8%), and missed our mark on the changes between like reactions (0.28 eV off, or about 100% of their mean size). On those molecules ωB97M-V (7%) and CCSD(T) (5%) met our marks. The highest step of one atom's removal didn't predict the measured activation energies of eight whole etches of Si and SiO₂, and missed our mark. Three of those, all by halogens or their atoms, had a stage for which no path to a stable product was found, and the other five were off by 0.8 eV on average (about 80%). These checks, and any counts of repeated searches, are from calculations in our DFT code, another code. The quickest 26 of 28 steps that were searched afresh in both codes had the same sort of outcome, though in one a search found only a part of the path. Their r²SCAN+rVV10 barriers and other energies differed by a mean 0.018 eV (under 2%), and by at most 0.05 eV but for two reaction energies (0.13 and 0.28 eV), whose searches probably found different products. The other 2 weren't compared. RPBE has no dispersion term, so can put a state that dispersion binds, as it does a large adsorbed molecule, far too high. The methods' agreement is therefore also counted without it. A value “on a cluster” is a hybrid's on the slab, corrected to the named method on a cluster that is cut from it, and so isn't independent of that hybrid's."], "members": [{"member": "H₂O", "r²SCAN+rVV10": 0.06, "CCSD(T) on a cluster": 0.32, "HSE06-D3(BJ)": 0.2, "rev-vdW-DF2": 0.22, "RPBE": 0.88, "ωB97M-V on a cluster": 0.16}, {"member": "none", "note": "Its own record lists a doubt.", "r²SCAN+rVV10": 0.76, "CCSD(T) on a cluster": 1.01, "HSE06-D3(BJ)": 0.88, "rev-vdW-DF2": 0.8, "RPBE": 1.23, "ωB97M-V on a cluster": 0.88}], "agreement": {"margin": 0.03, "all methods but CCSD(T) on a cluster and RPBE and ωB97M-V on a cluster": {"on_each_member's_sign": {"agree": 2, "disagree": 0}, "on_each_pair's_order": {"agree": 1, "disagree": 0}}, "all methods": {"on_each_member's_sign": {"agree": 2, "disagree": 0}, "on_each_pair's_order": {"agree": 1, "disagree": 0}}, "HSE06-D3(BJ) against r²SCAN+rVV10": {"on_each_member's_sign": {"agree": 2, "disagree": 0}, "on_each_pair's_order": {"agree": 1, "disagree": 0}, "mean_difference": 0.13, "mean_absolute_difference_as_percent_of_the_mean_size": 31.7, "mean_absolute_difference_in_changes_between_members_as_percent_of_their_mean_size": 2.9}, "rev-vdW-DF2 against r²SCAN+rVV10": {"on_each_member's_sign": {"agree": 2, "disagree": 0}, "on_each_pair's_order": {"agree": 1, "disagree": 0}, "mean_difference": 0.1, "mean_absolute_difference_as_percent_of_the_mean_size": 24.4, "mean_absolute_difference_in_changes_between_members_as_percent_of_their_mean_size": 17.1}, "CCSD(T) on a cluster against r²SCAN+rVV10": {"on_each_member's_sign": {"agree": 2, "disagree": 0}, "on_each_pair's_order": {"agree": 1, "disagree": 0}, "mean_difference": 0.255, "mean_absolute_difference_as_percent_of_the_mean_size": 62.2, "mean_absolute_difference_in_changes_between_members_as_percent_of_their_mean_size": 1.4}, "RPBE against r²SCAN+rVV10": {"on_each_member's_sign": {"agree": 2, "disagree": 0}, "on_each_pair's_order": {"agree": 1, "disagree": 0}, "mean_difference": 0.645, "mean_absolute_difference_as_percent_of_the_mean_size": 157.3, "mean_absolute_difference_in_changes_between_members_as_percent_of_their_mean_size": 50.0}, "ωB97M-V on a cluster against r²SCAN+rVV10": {"on_each_member's_sign": {"agree": 2, "disagree": 0}, "on_each_pair's_order": {"agree": 1, "disagree": 0}, "mean_difference": 0.11, "mean_absolute_difference_as_percent_of_the_mean_size": 26.8, "mean_absolute_difference_in_changes_between_members_as_percent_of_their_mean_size": 2.9}}}, {"quantity": "the adsorption energy, in eV", "methods_and_checks": ["Plane-wave PAW DFT on slabs in VASP 6.6.1, with no zero-point terms. A learned potential proposed the structures, r²SCAN+rVV10 converged them, and any other method is a single point on those. Where 17 saddles from the same search were set against experiments, mostly for small molecules on silicon and metals, r²SCAN+rVV10's energy from the gas was off by 0.38 eV on average (70% of their mean size), and too low in 16. Against seven measured activation energies of eliminations from silanes, halodisilanes and germanes in the gas, r²SCAN+rVV10 with zero-point terms was off by 0.18 eV on average (8%), and missed our mark on the changes between like reactions (0.28 eV off, or about 100% of their mean size). On those molecules ωB97M-V (7%) and CCSD(T) (5%) met our marks. The highest step of one atom's removal didn't predict the measured activation energies of eight whole etches of Si and SiO₂, and missed our mark. Three of those, all by halogens or their atoms, had a stage for which no path to a stable product was found, and the other five were off by 0.8 eV on average (about 80%). These checks, and any counts of repeated searches, are from calculations in our DFT code, another code. The quickest 26 of 28 steps that were searched afresh in both codes had the same sort of outcome, though in one a search found only a part of the path. Their r²SCAN+rVV10 barriers and other energies differed by a mean 0.018 eV (under 2%), and by at most 0.05 eV but for two reaction energies (0.13 and 0.28 eV), whose searches probably found different products. The other 2 weren't compared. RPBE has no dispersion term, so can put a state that dispersion binds, as it does a large adsorbed molecule, far too high. The methods' agreement is therefore also counted without it. A value “on a cluster” is a hybrid's on the slab, corrected to the named method on a cluster that is cut from it, and so isn't independent of that hybrid's."], "members": [{"member": "H₂O", "r²SCAN+rVV10": -1.41, "CCSD(T) on a cluster": -1.19, "HSE06-D3(BJ)": -1.32, "rev-vdW-DF2": -1.32, "RPBE": -0.78, "ωB97M-V on a cluster": -1.25}, {"member": "none", "note": "Its own record lists a doubt.", "r²SCAN+rVV10": -0.77, "HSE06-D3(BJ)": -0.72, "rev-vdW-DF2": -0.7, "RPBE": -0.45}], "agreement": {"margin": 0.03, "all methods but CCSD(T) on a cluster and RPBE and ωB97M-V on a cluster": {"on_each_member's_sign": {"agree": 2, "disagree": 0}, "on_each_pair's_order": {"agree": 1, "disagree": 0}}, "all methods": {"on_each_member's_sign": {"agree": 2, "disagree": 0}, "on_each_pair's_order": {"agree": 1, "disagree": 0}}, "HSE06-D3(BJ) against r²SCAN+rVV10": {"on_each_member's_sign": {"agree": 2, "disagree": 0}, "on_each_pair's_order": {"agree": 1, "disagree": 0}, "mean_difference": 0.07, "mean_absolute_difference_as_percent_of_the_mean_size": 6.4, "mean_absolute_difference_in_changes_between_members_as_percent_of_their_mean_size": 6.2}, "rev-vdW-DF2 against r²SCAN+rVV10": {"on_each_member's_sign": {"agree": 2, "disagree": 0}, "on_each_pair's_order": {"agree": 1, "disagree": 0}, "mean_difference": 0.08, "mean_absolute_difference_as_percent_of_the_mean_size": 7.3, "mean_absolute_difference_in_changes_between_members_as_percent_of_their_mean_size": 3.1}, "RPBE against r²SCAN+rVV10": {"on_each_member's_sign": {"agree": 2, "disagree": 0}, "on_each_pair's_order": {"agree": 1, "disagree": 0}, "mean_difference": 0.475, "mean_absolute_difference_as_percent_of_the_mean_size": 43.6, "mean_absolute_difference_in_changes_between_members_as_percent_of_their_mean_size": 48.4}}}, {"quantity": "the reaction energy, in eV", "methods_and_checks": ["Plane-wave PAW DFT on slabs in VASP 6.6.1, with no zero-point terms. A learned potential proposed the structures, r²SCAN+rVV10 converged them, and any other method is a single point on those. Where 17 saddles from the same search were set against experiments, mostly for small molecules on silicon and metals, r²SCAN+rVV10's energy from the gas was off by 0.38 eV on average (70% of their mean size), and too low in 16. Against seven measured activation energies of eliminations from silanes, halodisilanes and germanes in the gas, r²SCAN+rVV10 with zero-point terms was off by 0.18 eV on average (8%), and missed our mark on the changes between like reactions (0.28 eV off, or about 100% of their mean size). On those molecules ωB97M-V (7%) and CCSD(T) (5%) met our marks. The highest step of one atom's removal didn't predict the measured activation energies of eight whole etches of Si and SiO₂, and missed our mark. Three of those, all by halogens or their atoms, had a stage for which no path to a stable product was found, and the other five were off by 0.8 eV on average (about 80%). These checks, and any counts of repeated searches, are from calculations in our DFT code, another code. The quickest 26 of 28 steps that were searched afresh in both codes had the same sort of outcome, though in one a search found only a part of the path. Their r²SCAN+rVV10 barriers and other energies differed by a mean 0.018 eV (under 2%), and by at most 0.05 eV but for two reaction energies (0.13 and 0.28 eV), whose searches probably found different products. The other 2 weren't compared. RPBE has no dispersion term, so can put a state that dispersion binds, as it does a large adsorbed molecule, far too high. The methods' agreement is therefore also counted without it. A value “on a cluster” is a hybrid's on the slab, corrected to the named method on a cluster that is cut from it, and so isn't independent of that hybrid's. A relay comes back unchanged, so it can't change this energy. Any differences here only show which forms of the surface and the product each case's search found."], "members": [{"member": "H₂O", "note": "It's to the lowest product found, which is at another bond or site than the path. The path's own is +0.41 eV in r²SCAN+rVV10.", "r²SCAN+rVV10": -0.49, "HSE06-D3(BJ)": -0.33, "rev-vdW-DF2": -0.38, "RPBE": -0.08}, {"member": "none", "note": "Its own record lists a doubt. It's to the lowest product found, which is at another bond or site than the path. The path's own is +0.49 eV in r²SCAN+rVV10.", "r²SCAN+rVV10": -0.44, "HSE06-D3(BJ)": -0.3, "rev-vdW-DF2": -0.32, "RPBE": -0.1}], "agreement": {"margin": 0.03, "all methods but RPBE": {"on_each_member's_sign": {"agree": 2, "disagree": 0}, "on_each_pair's_order": {"agree": 0, "disagree": 0, "too_close_to_tell": 1}}, "all methods": {"on_each_member's_sign": {"agree": 2, "disagree": 0}, "on_each_pair's_order": {"agree": 0, "disagree": 0, "too_close_to_tell": 1}}, "HSE06-D3(BJ) against r²SCAN+rVV10": {"on_each_member's_sign": {"agree": 2, "disagree": 0}, "on_each_pair's_order": {"agree": 0, "disagree": 0, "too_close_to_tell": 1}, "mean_difference": 0.15, "mean_absolute_difference_as_percent_of_the_mean_size": 32.3, "mean_absolute_difference_in_changes_between_members_as_percent_of_their_mean_size": 40.0}, "rev-vdW-DF2 against r²SCAN+rVV10": {"on_each_member's_sign": {"agree": 2, "disagree": 0}, "on_each_pair's_order": {"agree": 1, "disagree": 0}, "mean_difference": 0.115, "mean_absolute_difference_as_percent_of_the_mean_size": 24.7, "mean_absolute_difference_in_changes_between_members_as_percent_of_their_mean_size": 20.0}, "RPBE against r²SCAN+rVV10": {"on_each_member's_sign": {"agree": 2, "disagree": 0}, "on_each_pair's_order": {"agree": 0, "disagree": 0, "too_close_to_tell": 1}, "mean_difference": 0.375, "mean_absolute_difference_as_percent_of_the_mean_size": 80.6, "mean_absolute_difference_in_changes_between_members_as_percent_of_their_mean_size": 140.0}}}]}